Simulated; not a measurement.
{"formula": "CaCoPtGe2", "space_group": "I-4m2", "property": "electric field gradients and quadrupole couplings", "method": {"name": "r²SCAN", "program": "dft", "known_error": "These runs use the DFT code's usual PAW data, as the ground state did."}, "notes": ["The gradients are for atoms at rest. Vzz is the tensor's principal value of largest size. A coupling is the size of eQVzz/h, for the isotope's tabulated quadrupole moment Q (Stone, IAEA, INDC(NDS)-0833, 2021).", "Spin–orbit coupling is left out, which can move the gradients at and beside Pt. In our tests it moved some heavy elements' by next to nothing, and Bi's in Bi₂Se₃ by over half.", "We haven't compared a gradient at Pt with measurement, so the known error doesn't cover it.", "The gradients are those of the magnetic state, whose order, uneven filling of the orbitals or slight distortion can give a site a gradient or an asymmetry that the structure's symmetry forbids. Where it makes a site's atoms differ, the largest is given. An NQR line leaves out the hyperfine field of that order, which would split it.", "The remaining notes are on the crystal's structure and ground state.", "r²SCAN puts the magnetic metals Cr, Fe and Co too low in energy beside many of their compounds, so one that has been made can seem unstable, most of all where that element is among its competing phases.", "r²SCAN can give a metal moments that are too large, or that the real one lacks, and can choose the wrong order."], "caution": "Some of these results are doubtful; see the notes after them.", "structure": {"cell": {"a": 4.152, "c": 10.251}, "sites": [["Ca", "2a", 0, 0, 0], ["Co", "2c", 0, 0.5, 0.25], ["Pt", "2d", 0, 0.5, 0.75], ["Ge", "4e", 0, 0, 0.3742]], "relaxed_in": "r²SCAN", "starting_structure": "a calculated one from the Alexandria database"}, "values": {"sites": {"Ca": {"Vzz_1e21_V_per_m2": -1.21, "asymmetry": 0.03, "isotope": "43Ca", "quadrupole_coupling_size_MHz": 1.19, "highest_NQR_line_MHz": 0.256}, "Co": {"Vzz_1e21_V_per_m2": -1.08, "asymmetry": 0.15, "isotope": "59Co", "quadrupole_coupling_size_MHz": 10.9, "highest_NQR_line_MHz": 2.34}, "Pt": {"Vzz_1e21_V_per_m2": 4.62, "asymmetry": 0.0, "Vzz_axis": "along c"}, "Ge": {"Vzz_1e21_V_per_m2": 5.82, "asymmetry": 0.0, "isotope": "73Ge", "quadrupole_coupling_size_MHz": 27.6, "highest_NQR_line_MHz": 4.6}}}, "ground_state": {"method": "r²SCAN", "program": "dft", "energy_above_hull_meV_per_atom": 7, "magnetic_order": "antiferromagnetic"}, "notes_on_the_results": {"notes": ["By Löwdin's projections in the DFT code, Pt's d orbitals hold 9.00 electrons, and dxy + dx²−y² − (dxz + dyz)/2 − dz² is −0.07, with z along the axis of Vzz. These counts move charge from anions to cations, so they compare only between sites with like neighbours, and to about 0.03 electron. A positive imbalance makes Vzz more positive, but uneven p orbitals, which aren't counted, often outweigh it.", "The gradient at Pt is what is left of large parts that cancel.", "At Ca, Co and Ge, a coarser mesh of k-points may change the gradient by up to a quarter, or by 0.04 × 10²¹ V/m² where it is small."]}, "run_times": {"this_property": ["r²SCAN single point with electric field gradients (10 atoms, 2,352 k-points, spin-polarised): 95 s on 16 vCPUs (Intel Xeon).", "r²SCAN single point with electric field gradients on a coarser k-mesh as a check (10 atoms, 1,152 k-points, spin-polarised): 92 s on 16 vCPUs (Intel Xeon).", "r²SCAN single point (10 atoms, 560 k-points, spin-polarised): 81 s on 16 vCPUs (AMD EPYC).", "Together these used 71 vCPU-minutes."]}}